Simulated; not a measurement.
{"formula": "Hf6CoIr5", "space_group": "P2/m", "property": "orbital make-up of the electronic states", "method": {"name": "r²SCAN, with Löwdin's projections of the states", "program": "our DFT code", "known_error": "In our tests on 61 crystals, our DFT code and VASP agreed within 0.05 eV on a centre and 1 point on a share nine times in ten, but another choice of orbitals often changes a share by 10 to 60% of itself, and typically moves a centre by 0.1 eV, or by 0.3 for an early metal's d and 0.7 for a metal's p."}, "notes": ["Our DFT code projects the states on free atoms' orbitals, made orthogonal by Löwdin's method, and our own script averages over energy, so counts and shares are approximate.", "A shell's centre is the mean energy of the middle 80% of its filled states, over all its element's atoms, and its marks are the means around their 10% and 90% points. Its count includes its share of the bonds, so a formally empty shell has one too.", "Energies are from the Fermi level, and states are counted down to −12 eV, or −17 for Hf 5d. A shell may have gaps between its marks, so its centre is a mean and needn't be a level. Weight in a distant band can pull a mark far out, and the centre too.", "Densities of states are of both spins, and are converged to about 5%, except beside narrow peaks and in dips. Those at the Fermi level are averaged over about 0.1 eV, so beside a steep edge they take in its tail.", "The rest of the states lies in shells that aren't named, such as most elements' outer s, or in no orbital, as between the atoms. Most metals' empty p shells aren't projected on, so their neighbours' counts and shares take in part of that weight.", "These states are calculated without spin–orbit coupling, which would split Hf 5d and Ir 5d.", "The remaining notes are on the crystal's structure and ground state.", "r²SCAN puts the magnetic metals Cr, Fe and Co too low in energy beside many of their compounds, so one that has been made can seem unstable, most of all where that element is among its competing phases.", "r²SCAN can give a metal moments that are too large, or that the real one lacks, and can choose the wrong order."], "values": {"filled_shells": {"Hf 5d": {"electrons_per_atom": 3.0, "centre_eV": -3.32, "lower_mark_eV": -5.6, "upper_mark_eV": -0.6}, "Co 3d": {"electrons_per_atom": 7.7, "centre_eV": -2.44, "lower_mark_eV": -4.1, "upper_mark_eV": -1.3}, "Ir 5d": {"electrons_per_atom": 7.9, "centre_eV": -3.57, "lower_mark_eV": -5.2, "upper_mark_eV": -1.8}}, "states_at_the_fermi_level_per_eV_per_atom": 0.53, "mean_states_per_eV_per_atom_in_ranges_from_the_fermi_level": {"−1.5 to 0 eV": 0.49, "−0.3 to 0 eV": 0.52, "0 to 0.3 eV": 0.56, "0 to 1.5 eV": 0.82}, "shares_at_the_fermi_level_percent": {"Hf 5d": 51, "Ir 5d": 27, "Co 3d": 3, "the rest": 18}, "states_at_the_fermi_level_per_eV_per_atom_of_its_element": {"Hf 5d": 0.54, "Co 3d": 0.22, "Ir 5d": 0.35}}, "structure": {"cell": {"a": 4.729, "b": 6.183, "c": 7.337, "beta": 105.72}, "sites": [["Hf", "2i", 0, 0.2478, 0], ["Hf", "4o", 0.3594, 0.2496, 0.6647], ["Co", "1d", 0.5, 0, 0], ["Ir", "1e", 0.5, 0.5, 0], ["Ir", "2m", 0.12, 0, 0.3188], ["Ir", "2n", 0.1171, 0.5, 0.3205]], "relaxed_in": "r²SCAN", "starting_structure": "a calculated one from the Alexandria database"}, "ground_state": {"method": "r²SCAN", "program": "our DFT code", "energy_above_hull_meV_per_atom": 62, "magnetic_order": "antiferromagnetic"}, "notes_on_the_results": {"notes": ["Within 1.5 eV of the Fermi level the density of states, per eV and atom and averaged over about 0.1 eV, is highest (1.14) at the upper end of that range. Within 1.5 eV of the Fermi level it is lowest (0.38) at −1.00 eV."]}, "run_times": {"this_property": ["Our DFT code, r²SCAN single point with density of states (24 atoms, 120 k-points, 880-point k-mesh for the density of states, spin-polarised): 9.5 min on 16 vCPUs (Intel Xeon)."]}}